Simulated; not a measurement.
{"formula": "Ac2MgN2Br2", "space_group": "I4/mmm", "property": "spin–orbit splittings at the band edges", "method": {"name": "r²SCAN with spin–orbit coupling", "program": "dft", "known_error": "In our tests on 11 semiconductors with no atom heavier than tellurium, r²SCAN's split-off energies were typically 5% under the measured ones (in Carrier and Wei, arXiv:cond-mat/0403409), while its gaps are usually too narrow, and its spin splittings have had only one test against measurement (Sakano et al., arXiv:1205.3005)."}, "notes": ["The bands, and so the gap, were made self-consistent with spin–orbit coupling, with no atom moved.", "The crystal has an inversion, which with time reversal keeps every level twofold, so no band's spins are split.", "Coordinates of k are in the reciprocal axes of the conventional cell."], "caution": "The crystal's structure or ground state is in some doubt; see the notes after the results.", "structure": {"cell": {"a": 4.26, "c": 16.565}, "sites": [["Mg", "2a", 0, 0, 0], ["Ac", "4e", 0, 0, 0.4035], ["N", "4c", 0, 0.5, 0], ["Br", "4e", 0, 0, 0.1857]], "relaxed_in": "r²SCAN+rVV10", "starting_structure": "a calculated one from the Alexandria database"}, "values": {"r²SCAN_gap_without_the_coupling_eV": 1.02, "r²SCAN_gap_with_the_coupling_eV": 1.03, "valence_top_at": "near k = (0.5, 0.5, 0.42)", "conduction_bottom_at": "zone-boundary point k = (0, 0, 1)", "valence_spin_splitting_meV": 0, "valence_spin_splitting_coefficient_α_eV_Å": 0, "conduction_spin_splitting_meV": 0, "conduction_spin_splitting_coefficient_α_eV_Å": 0}, "ground_state": {"method": "r²SCAN+rVV10", "program": "dft", "energy_above_hull_meV_per_atom": 0, "magnetic_order": "none"}, "notes_on_the_results": {"notes": ["Without the coupling, neither edge is a threefold level that lies clear of the other bands, so no split-off energy is given.", "The remaining notes are on the crystal's structure and ground state.", "The crystal's strongest bonds, judged by their lengths, formed layers before its relaxation, and now form a three-dimensional network.", "At its size, the gap in r²SCAN+rVV10 is typically 20 to 40% too narrow, by our tests, and can be under half the real one."]}, "run_times": {"this_property": ["r²SCAN single point, 2 runs (7 atoms): 7 s (64 k-points) and 9 s (243 k-points) on 4 vCPUs (Intel Xeon).", "r²SCAN single point with band energies, 2 runs (7 atoms, 64 k-points): 8 s (bands at 6 k-points) and 14 s (bands at 56 k-points) on 4 vCPUs (Intel Xeon).", "r²SCAN+SOC single point with band energies (7 atoms, 64 k-points, with a search for the band edges over many further k-points): 63 s on 16 vCPUs (Intel Xeon).", "Together these used 19 vCPU-minutes."]}}